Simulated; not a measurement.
{"material": "amorphous Si₅₂Al₃₀B₁₀Ba₈ oxide", "nominal_atomic_percent": {"Al": 11.03, "B": 3.68, "Ba": 2.94, "O": 63.24, "Si": 19.12}, "how_its_cells_were_made": "The learned potential PET-MAD-S 1.6 cooled 6 melts of about 100 atoms (starting temperature 4200 to 4500 K) at 120 K/ps, with its pressure corrected to DFT's, to 45% of their starting temperature, and then to 300 K in a few ps. VASP, in r²SCAN+rVV10 without spin, then relaxed each glass's atoms and volume at 0 K. Springs kept the hot anions from pairing. So fast a quench leaves more disorder than a real glass has, and the composition may really crystallise or unmix.", "cell": "Number 4 of 6. One cell's values scatter about the glass's.", "atoms_in_the_cell": {"Al": 11, "B": 3, "Ba": 3, "O": 62, "Si": 19}, "structure": {"method": "A learned potential's quench, last relaxed in r²SCAN+rVV10 by our DFT code.", "cubic_cell_side_angstrom": 11.262, "positions_angstrom": {"Al": [[7.67, 10.62, 9.56], [6.86, 10.43, 6.33], [11.04, 6.3, 9.45], [10.86, 7.26, 1.07], [6.76, 7.83, 7.76], [10.62, 3.44, 8.15], [5.13, 9.85, 9.0], [5.65, 0.92, 11.1], [11.1, 4.7, 2.99], [4.58, 7.55, 2.25], [3.96, 7.33, 7.45]], "B": [[9.87, 0.13, 3.32], [8.66, 4.72, 4.41], [5.98, 2.88, 8.82]], "Ba": [[9.08, 2.89, 0.57], [10.82, 0.36, 6.1], [0.95, 5.96, 6.27]], "O": [[8.32, 0.91, 9.2], [2.45, 8.14, 7.53], [5.42, 10.89, 5.51], [8.07, 0.42, 6.58], [7.98, 7.47, 2.94], [2.21, 8.89, 10.12], [0.22, 7.73, 8.55], [6.84, 8.64, 5.96], [5.43, 8.56, 3.48], [7.73, 7.79, 0.34], [3.78, 4.21, 3.48], [7.87, 4.84, 3.23], [3.77, 10.82, 8.63], [4.39, 7.66, 5.82], [9.99, 4.67, 4.38], [1.74, 0.94, 9.73], [6.78, 2.48, 7.77], [4.24, 0.81, 0.77], [0.71, 3.22, 7.03], [9.04, 0.76, 2.37], [11.21, 0.55, 3.24], [7.1, 1.09, 0.84], [1.0, 5.58, 10.43], [7.98, 4.69, 5.61], [3.89, 8.26, 0.83], [1.21, 7.86, 1.02], [6.76, 9.95, 8.08], [3.55, 4.95, 10.32], [5.75, 2.17, 9.93], [9.9, 8.6, 1.65], [8.91, 9.58, 10.11], [3.98, 11.05, 3.21], [10.0, 7.1, 10.64], [3.46, 5.68, 7.75], [2.99, 3.21, 8.41], [9.46, 10.64, 4.31], [2.42, 5.09, 1.41], [9.44, 2.44, 7.36], [8.01, 7.47, 8.9], [10.54, 5.69, 1.72], [2.31, 10.29, 1.19], [5.12, 8.14, 8.51], [3.34, 6.8, 3.21], [6.36, 6.42, 4.6], [5.8, 6.25, 1.99], [6.04, 10.61, 10.32], [2.17, 1.43, 2.29], [4.74, 1.96, 4.48], [7.54, 9.89, 1.85], [6.39, 6.23, 7.14], [6.56, 0.54, 3.36], [10.49, 5.15, 8.28], [2.2, 1.08, 7.13], [1.33, 5.2, 3.79], [1.15, 10.24, 8.15], [5.42, 4.13, 8.65], [5.34, 4.23, 5.63], [11.2, 3.05, 2.42], [0.13, 1.3, 0.59], [10.9, 2.66, 9.71], [1.81, 3.16, 11.12], [2.9, 3.3, 5.75]], "Si": [[5.14, 0.43, 4.14], [1.49, 8.7, 8.67], [7.51, 0.2, 2.13], [2.73, 5.36, 2.96], [0.59, 1.6, 2.15], [8.13, 1.58, 7.73], [3.2, 0.23, 1.83], [8.32, 8.49, 1.72], [8.65, 8.0, 10.27], [2.23, 2.71, 7.09], [0.86, 2.01, 10.55], [4.21, 3.42, 4.8], [2.29, 0.12, 8.47], [3.88, 4.54, 8.8], [2.16, 4.74, 11.14], [5.66, 7.99, 4.94], [7.0, 6.21, 3.01], [6.51, 5.29, 5.88], [2.39, 8.79, 0.52]]}}, "density": {"method": "The volume that VASP's r²SCAN+rVV10 gave after the learned potential's quench.", "known_error": "It was 4% from the measured density (root mean square) in 45 oxide glasses and dense films.", "g_per_cm3": 2.64}, "thermal_conductivity": {"method": "Calculated by the harmonic theory of Allen and Feldman, in r²SCAN+rVV10 without spin, by our plane-wave PAW DFT code. That relaxed the cell's atoms again at its volume, to 0.003 eV/Å, and found its force constants by perturbation theory, at 500 eV and Γ. They were interpolated to 4×4×4 wavevectors, with the long-ranged forces of the Born charges. A mode's diffusivity sums its couplings to the others by the heat flux, and we gave that sum's delta function a Gaussian's standard deviation of 1.5 meV, which is four spacings of the lower half of the modes. The modes have Bose–Einstein statistics, and the structure is frozen at every temperature. Anharmonicity, the long free paths of sound waves, any electrons' heat and a film's interfaces are left out.", "known_error": "It usually reads low, and it failed its check on films. For about 55 bulk oxide glasses at room temperature, it gave a median 0.8 of the measured value, and 0.65 to 1.1 for eight in ten. About a quarter of those were measured as diffusivities, which we multiplied by our own heat capacities. For 19 oxide and nitride films the median was 0.8 too, but that range was 0.5 to 1.6, and it predicted the changes between one laboratory's films no better than assuming none. In–Zn and In–Ga–Zn oxides read 0.45 to 0.75, and no oxide of Hf or Zr could be checked. Other temperatures are nearly unchecked, and the cold values can be much lower still, as Si₃N₄'s was at 100 K.", "at_300_k_w_per_m_k": 0.806, "along_x_y_and_z_at_300_k_w_per_m_k": [0.83, 0.862, 0.724], "by_temperature_w_per_m_k": {"100 K": 0.396, "150 K": 0.554, "200 K": 0.665, "250 K": 0.746, "300 K": 0.806, "400 K": 0.887, "500 K": 0.937, "600 K": 0.97}}, "dielectric_response": {"method": "Perturbation theory in r²SCAN+rVV10 by our DFT code, on a shifted 2×2×2 mesh, with the ions' part from the harmonic modes at Γ. One soft mode can dominate that part in a cell.", "known_error": "These weren't themselves checked against measurements. In 356 oxide cells both constants were a median 2% above those of a method in VASP, whose static constant erred by about 25% against measured oxides. That one was 1.6 to 1.8 times too high for five of nine films with much La or Zr, and only 0.4 to 0.6 of the four highest measured constants, those of Nb₂O₅, SrTa₂O₆, LaLuO₃ and a bismuth borate.", "electronic_dielectric_constant": 2.31, "static_dielectric_constant": 6.06, "mean_born_charges_e": {"Al": 2.62, "B": 2.06, "Ba": 2.55, "O": -1.66, "Si": 3.17}}, "run_times": ["r²SCAN+rVV10 relaxation, perturbation theory with a field and Allen–Feldman sums in our DFT code (98 atoms): 525 s on 16 vCPUs (AMD EPYC)."]}